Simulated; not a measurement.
{"material": "amorphous Sb₁₅Te₈₅", "nominal_atomic_percent": {"Sb": 15.0, "Te": 85.0}, "how_its_cells_were_made": "A learned potential (a NEP) cooled 6 melts of about 100 atoms (starting temperature 1200 K) at 0.7 to 6.3 K/ps, under 0.3 GPa, and another, PET-MAD, annealed them. VASP, in r²SCAN+rVV10 without spin, then relaxed each glass's atoms and volume at 0 K. The melts were cooled under a load, which was chosen to bring six trial glasses near their measured densities. So fast a quench leaves more disorder than a real glass has, and the composition may really crystallise or unmix.", "cell": "Number 6 of 6. One cell's values scatter about the glass's.", "atoms_in_the_cell": {"Sb": 14, "Te": 83}, "structure": {"method": "A learned potential's quench, last relaxed in r²SCAN+rVV10 by our DFT code.", "cubic_cell_side_angstrom": 15.22, "positions_angstrom": {"Sb": [[1.81, 11.28, 10.97], [3.73, 2.83, 13.84], [5.73, 12.5, 6.16], [11.91, 6.85, 3.91], [8.04, 7.35, 4.42], [15.01, 1.45, 9.95], [10.67, 9.66, 0.6], [9.9, 1.14, 7.58], [7.14, 5.74, 12.72], [14.64, 10.62, 9.32], [6.85, 11.87, 11.37], [4.72, 8.35, 11.1], [14.91, 1.84, 15.05], [2.91, 0.13, 1.59]], "Te": [[15.01, 7.59, 4.58], [8.5, 9.81, 2.81], [0.75, 9.06, 2.29], [13.06, 4.39, 4.86], [8.31, 0.02, 4.75], [10.65, 0.55, 2.07], [3.63, 11.01, 14.5], [0.21, 13.23, 8.05], [4.49, 2.52, 7.51], [3.66, 1.33, 9.88], [0.3, 4.96, 3.56], [5.97, 13.85, 3.66], [10.44, 10.7, 10.11], [9.33, 2.17, 10.16], [9.75, 5.41, 2.49], [10.33, 11.52, 4.26], [13.16, 9.63, 13.7], [9.35, 13.05, 8.7], [5.5, 4.66, 10.65], [4.78, 6.47, 14.17], [13.15, 1.46, 7.77], [9.68, 12.13, 14.97], [1.51, 9.34, 7.66], [13.26, 6.57, 7.99], [2.41, 7.46, 9.47], [12.73, 13.7, 7.7], [6.57, 0.63, 11.28], [6.76, 7.7, 0.95], [3.49, 13.82, 9.48], [12.89, 0.65, 13.41], [0.2, 12.87, 12.67], [12.62, 12.01, 11.31], [3.32, 12.65, 2.74], [1.88, 3.82, 6.9], [11.88, 13.59, 0.62], [14.51, 1.05, 3.99], [7.11, 0.52, 7.24], [5.64, 0.79, 0.9], [13.89, 7.67, 10.45], [4.98, 10.66, 9.5], [8.56, 14.43, 12.8], [8.8, 2.81, 3.79], [6.26, 10.22, 13.68], [1.62, 12.87, 5.1], [3.07, 14.99, 6.18], [11.35, 4.67, 14.11], [11.93, 0.03, 4.45], [2.29, 9.21, 12.84], [4.73, 4.46, 3.09], [9.04, 8.46, 13.84], [1.91, 6.97, 1.01], [10.66, 14.86, 10.92], [7.38, 3.75, 14.68], [11.74, 4.42, 8.92], [13.41, 2.87, 11.79], [12.26, 4.29, 1.47], [0.89, 4.0, 9.42], [4.7, 10.17, 4.86], [2.65, 5.16, 12.54], [2.75, 1.55, 4.05], [6.17, 13.58, 14.98], [12.29, 10.54, 7.31], [8.27, 11.28, 6.59], [15.21, 6.06, 14.3], [12.86, 11.63, 2.89], [6.22, 8.58, 6.58], [10.04, 3.73, 6.33], [4.79, 7.21, 2.86], [7.54, 8.45, 9.79], [9.71, 2.45, 13.92], [13.1, 7.43, 0.26], [9.34, 6.28, 10.04], [2.42, 3.34, 1.04], [15.17, 11.46, 15.03], [4.46, 6.36, 6.76], [4.83, 13.76, 12.28], [7.59, 4.4, 8.75], [6.25, 4.62, 5.49], [11.31, 8.05, 11.82], [14.22, 10.52, 5.25], [10.27, 7.55, 6.14], [14.92, 14.82, 1.67], [1.72, 0.87, 13.27]]}}, "density": {"method": "The volume that VASP's r²SCAN+rVV10 gave after the learned potential's quench.", "known_error": "It was about 4% under the measured density in 32 chalcogenide glasses and films.", "g_per_cm3": 5.79}, "thermal_conductivity": {"method": "Calculated by the harmonic theory of Allen and Feldman, in r²SCAN+rVV10 without spin, by our plane-wave PAW DFT code. That relaxed the cell's atoms again at its volume, to 0.003 eV/Å, and found its force constants by perturbation theory, at 300 eV and Γ. They were interpolated to 4×4×4 wavevectors. The long-ranged forces of the Born charges are left out in this cell, where the filled and empty levels at that k-point, which may be a defect's, lie within 0.5 eV, and the levels there are smeared by 0.05 eV. A mode's diffusivity sums its couplings to the others by the heat flux, and we gave that sum's delta function a Gaussian's standard deviation of 0.25 meV, which is four spacings of the lower half of the modes. The modes have Bose–Einstein statistics, and the structure is frozen at every temperature. Anharmonicity, the long free paths of sound waves, any electrons' heat and a film's interfaces are left out.", "known_error": "It usually reads low, and it failed its check on changes. For about 35 chalcogenide glasses and films at room temperature, it gave a median of about 0.75 of the measured value, and 0.6 to 1.15 for eight in ten. Most bulk selenides read about 0.7, as did Ge₂Sb₂Te₅, the best-measured film, while one laboratory's films and two Te-rich glasses mostly read high. It followed the changes among bulk Ge–Ga–Se glasses, but among like tellurides it did worse than assuming none. Other temperatures are unchecked, and many such glasses soften or crystallise below 600 K.", "at_300_k_w_per_m_k": 0.147, "along_x_y_and_z_at_300_k_w_per_m_k": [0.155, 0.149, 0.138], "by_temperature_w_per_m_k": {"100 K": 0.139, "150 K": 0.144, "200 K": 0.146, "250 K": 0.146, "300 K": 0.147, "400 K": 0.147, "500 K": 0.148, "600 K": 0.148}}, "notes_on_the_results": {"remarks": ["3 of the 6 melts showed Bragg peaks at first, and ended amorphous only when cooled again, faster."]}, "run_times": ["r²SCAN+rVV10 relaxation, perturbation theory and Allen–Feldman sums in our DFT code (97 atoms): 3,350 s on 16 vCPUs (AMD EPYC)."]}